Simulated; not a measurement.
{"formula": "C12H6N4O2Zn", "space_group": "Pc", "property": "infrared spectrum", "method": {"name": "r²SCAN+rVV10, from the harmonic vibrations at Γ and the Born charges, with the response to a field in r²SCAN", "program": "dft", "known_error": "In our tests of r²SCAN on 200 measured infrared and Raman lines of 41 crystals, half of the frequencies were within 1.6% and nine in ten within 7%, soft ones worst, but no intensity was compared with a measurement."}, "notes": ["By symmetry, the optical modes are 73A′ + 74A″, seen in both Raman and infrared spectra.", "Only a few kinds of bond are examined in naming a mode's motion, so it may also stretch others.", "The lines are at their harmonic, transverse frequencies. Stability away from Γ wasn't calculated. Intensities are areas, averaged over directions and for a mole of the formula as it's written. A relative one has the largest as 100. Brackets give the direction of the field that is absorbed. Only the main shares of the kinetic energy are given.", "Harmonic stretches of bonds to H lie several per cent above the real ones.", "The remaining notes are on the crystal's structure and ground state.", "The gap in r²SCAN+rVV10 is typically 20 to 30% too narrow, by our tests."], "values": {"infrared_active_lines": 147, "strongest_line_cm-1": 1437, "its_intensity_km_per_mol": 653, "total_intensity_km_per_mol": 4669, "highest_polar_longitudinal_frequency_cm-1": 3192, "lines": [{"frequency_cm-1": 43, "symmetry": "A″ (∥ b)", "relative_intensity": 0, "raman_active": true, "kinetic_energy": "Zn 37%, C 35%, O 17%"}, {"frequency_cm-1": 72, "symmetry": "A″ (∥ b)", "relative_intensity": 0, "raman_active": true, "kinetic_energy": "C 61%, N 23%", "motion": "bends C₁₂H₆O₂N₄ groups"}, {"frequency_cm-1": 74, "symmetry": "A′ (⊥ b)", "relative_intensity": 0, "raman_active": true, "kinetic_energy": "C 63%, N 19%", "motion": "shifts C₁₂H₆O₂N₄ groups"}, {"frequency_cm-1": 84, "symmetry": "A′ (⊥ b)", "relative_intensity": 0, "raman_active": true, "kinetic_energy": "C 56%, N 21%, Zn 17%", "motion": "bends C₁₂H₆O₂N₄ groups"}, {"frequency_cm-1": 95, "symmetry": "A″ (∥ b)", "relative_intensity": 0, "raman_active": true, "kinetic_energy": "C 48%, N 40%"}, {"frequency_cm-1": 101, "symmetry": "A″ (∥ b)", "relative_intensity": 0, "raman_active": true, "kinetic_energy": "C 54%, N 31%", "motion": "shifts C₁₂H₆O₂N₄ groups"}, {"frequency_cm-1": 105, "symmetry": "A′ (⊥ b)", "relative_intensity": 2, "raman_active": true, "kinetic_energy": "N 51%, C 24%, Zn 17%"}, {"frequency_cm-1": 112, "symmetry": "A′ (⊥ b)", "relative_intensity": 1, "raman_active": true, "kinetic_energy": "C 58%"}, {"frequency_cm-1": 120, "symmetry": "A″ (∥ b)", "relative_intensity": 0, "raman_active": true, "kinetic_energy": "C 73%", "motion": "turns C₁₂H₆O₂N₄ groups"}, {"frequency_cm-1": 134, "symmetry": "A″ (∥ b)", "relative_intensity": 1, "raman_active": true, "kinetic_energy": "C 36%, Zn 31%, O 15%"}, {"frequency_cm-1": 136, "symmetry": "A′ (⊥ b)", "relative_intensity": 0, "raman_active": true, "kinetic_energy": "C 57%"}, {"frequency_cm-1": 149, "symmetry": "A′ (⊥ b)", "relative_intensity": 1, "raman_active": true, "kinetic_energy": "C 49%, O 17%", "motion": "bends C₁₂H₆O₂N₄ groups"}, {"frequency_cm-1": 149, "symmetry": "A″ (∥ b)", "relative_intensity": 2, "raman_active": true, "kinetic_energy": "C 51%, N 20%", "motion": "bends C₁₂H₆O₂N₄ groups"}, {"frequency_cm-1": 158, "symmetry": "A′ (⊥ b)", "relative_intensity": 2, "raman_active": true, "kinetic_energy": "Zn 49%, O 21%, C 19%"}, {"frequency_cm-1": 167, "symmetry": "A″ (∥ b)", "relative_intensity": 3, "raman_active": true, "kinetic_energy": "C 44%, O 36%", "motion": "bends C₁₂H₆O₂N₄ groups"}, {"frequency_cm-1": 174, "symmetry": "A′ (⊥ b)", "relative_intensity": 0, "raman_active": true, "kinetic_energy": "C 42%, O 38%", "motion": "bends C₁₂H₆O₂N₄ groups"}, {"frequency_cm-1": 175, "symmetry": "A″ (∥ b)", "relative_intensity": 1, "raman_active": true, "kinetic_energy": "O 38%, C 37%", "motion": "bends C₁₂H₆O₂N₄ groups"}, {"frequency_cm-1": 188, "symmetry": "A′ (⊥ b)", "relative_intensity": 2, "raman_active": true, "kinetic_energy": "O 34%, C 26%, Zn 21%", "motion": "bends C₁₂H₆O₂N₄ groups"}, {"frequency_cm-1": 200, "symmetry": "A′ (⊥ b)", "relative_intensity": 0, "raman_active": true, "kinetic_energy": "N 87%", "motion": "bends C₁₂H₆O₂N₄ groups"}, {"frequency_cm-1": 200, "symmetry": "A″ (∥ b)", "relative_intensity": 0, "raman_active": true, "kinetic_energy": "N 58%, O 18%, Zn 18%", "motion": "bends C₁₂H₆O₂N₄ groups"}, {"frequency_cm-1": 218, "symmetry": "A″ (∥ b)", "relative_intensity": 0, "raman_active": true, "kinetic_energy": "C 52%, Zn 30%", "motion": "bends C₁₂H₆O₂N₄ groups"}, {"frequency_cm-1": 224, "symmetry": "A′ (⊥ b)", "relative_intensity": 0, "raman_active": true, "kinetic_energy": "C 75%, H 16%", "motion": "bends C₁₂H₆O₂N₄ groups"}, {"frequency_cm-1": 235, "symmetry": "A″ (∥ b)", "relative_intensity": 0, "raman_active": true, "kinetic_energy": "Zn 46%, C 26%, N 20%"}, {"frequency_cm-1": 239, "symmetry": "A′ (⊥ b)", "relative_intensity": 6, "raman_active": true, "kinetic_energy": "C 39%, O 33%", "motion": "bends C₁₂H₆O₂N₄ groups"}, {"frequency_cm-1": 247, "symmetry": "A″ (∥ b)", "relative_intensity": 0, "raman_active": true, "kinetic_energy": "C 33%, O 29%, N 22%", "motion": "bends C₁₂H₆O₂N₄ groups"}, {"frequency_cm-1": 257, "symmetry": "A″ (∥ b)", "relative_intensity": 2, "raman_active": true, "kinetic_energy": "C 40%, N 35%", "motion": "bends C₁₂H₆O₂N₄ groups"}, {"frequency_cm-1": 259, "symmetry": "A′ (⊥ b)", "relative_intensity": 3, "raman_active": true, "kinetic_energy": "C 55%, N 24%", "motion": "bends C₁₂H₆O₂N₄ groups"}, {"frequency_cm-1": 276, "symmetry": "A″ (∥ b)", "relative_intensity": 2, "raman_active": true, "kinetic_energy": "N 40%, C 25%, Zn 18%"}, {"frequency_cm-1": 285, "symmetry": "A′ (⊥ b)", "relative_intensity": 8, "raman_active": true, "kinetic_energy": "N 39%, Zn 23%, C 20%"}, {"frequency_cm-1": 299, "symmetry": "A″ (∥ b)", "relative_intensity": 0, "raman_active": true, "kinetic_energy": "N 34%, C 29%, O 26%", "motion": "bends C₁₂H₆O₂N₄ groups"}, {"frequency_cm-1": 309, "symmetry": "A′ (⊥ b)", "relative_intensity": 3, "raman_active": true, "kinetic_energy": "N 39%, C 25%, Zn 21%", "motion": "bends C₁₂H₆O₂N₄ groups"}, {"frequency_cm-1": 333, "symmetry": "A″ (∥ b)", "relative_intensity": 6, "raman_active": true, "kinetic_energy": "O 39%, C 35%", "motion": "bends C₁₂H₆O₂N₄ groups"}, {"frequency_cm-1": 334, "symmetry": "A′ (⊥ b)", "relative_intensity": 8, "raman_active": true, "kinetic_energy": "O 46%, C 27%, Zn 17%", "motion": "bends C₁₂H₆O₂N₄ groups"}, {"frequency_cm-1": 369, "symmetry": "A″ (∥ b)", "relative_intensity": 1, "raman_active": true, "kinetic_energy": "C 63%, N 21%", "motion": "bends C₁₂H₆O₂N₄ groups"}, {"frequency_cm-1": 370, "symmetry": "A′ (⊥ b)", "relative_intensity": 0, "raman_active": true, "kinetic_energy": "C 65%, N 20%", "motion": "bends C₁₂H₆O₂N₄ groups"}, {"frequency_cm-1": 398, "symmetry": "A″ (∥ b)", "relative_intensity": 0, "raman_active": true, "kinetic_energy": "C 50%, O 25%", "motion": "bends C₁₂H₆O₂N₄ groups"}, {"frequency_cm-1": 401, "symmetry": "A′ (⊥ b)", "relative_intensity": 0, "raman_active": true, "kinetic_energy": "C 53%, O 20%", "motion": "bends C₁₂H₆O₂N₄ groups"}, {"frequency_cm-1": 425, "symmetry": "A′ (⊥ b)", "relative_intensity": 0, "raman_active": true, "kinetic_energy": "C 67%, H 17%", "motion": "bends C₁₂H₆O₂N₄ groups"}, {"frequency_cm-1": 426, "symmetry": "A″ (∥ b)", "relative_intensity": 0, "raman_active": true, "kinetic_energy": "C 70%, H 19%", "motion": "bends C₁₂H₆O₂N₄ groups"}, {"frequency_cm-1": 442, "symmetry": "A″ (∥ b)", "relative_intensity": 7, "raman_active": true, "kinetic_energy": "C 49%, O 32%", "motion": "bends C₁₂H₆O₂N₄ groups"}, {"frequency_cm-1": 444, "symmetry": "A′ (⊥ b)", "relative_intensity": 2, "raman_active": true, "kinetic_energy": "C 49%, O 32%", "motion": "bends C₁₂H₆O₂N₄ groups"}, {"frequency_cm-1": 494, "symmetry": "A′ (⊥ b)", "relative_intensity": 6, "raman_active": true, "kinetic_energy": "C 69%, H 30%", "motion": "bends C₁₂H₆O₂N₄ groups"}, {"frequency_cm-1": 495, "symmetry": "A″ (∥ b)", "relative_intensity": 0, "raman_active": true, "kinetic_energy": "C 69%, H 31%", "motion": "bends C₁₂H₆O₂N₄ groups"}, {"frequency_cm-1": 505, "symmetry": "A″ (∥ b)", "relative_intensity": 0, "raman_active": true, "kinetic_energy": "C 60%, N 29%", "motion": "bends C₁₂H₆O₂N₄ groups"}, {"frequency_cm-1": 506, "symmetry": "A′ (⊥ b)", "relative_intensity": 6, "raman_active": true, "kinetic_energy": "C 59%, N 29%", "motion": "bends C₁₂H₆O₂N₄ groups"}, {"frequency_cm-1": 531, "symmetry": "A″ (∥ b)", "relative_intensity": 0, "raman_active": true, "kinetic_energy": "C 87%", "motion": "bends C₁₂H₆O₂N₄ groups"}, {"frequency_cm-1": 532, "symmetry": "A′ (⊥ b)", "relative_intensity": 0, "raman_active": true, "kinetic_energy": "C 88%", "motion": "bends C₁₂H₆O₂N₄ groups"}, {"frequency_cm-1": 537, "symmetry": "A′ (⊥ b)", "relative_intensity": 2, "raman_active": true, "kinetic_energy": "C 56%, O 23%", "motion": "bends C₁₂H₆O₂N₄ groups"}, {"frequency_cm-1": 539, "symmetry": "A″ (∥ b)", "relative_intensity": 1, "raman_active": true, "kinetic_energy": "C 57%, O 23%", "motion": "bends C₁₂H₆O₂N₄ groups"}, {"frequency_cm-1": 610, "symmetry": "A″ (∥ b)", "relative_intensity": 0, "raman_active": true, "kinetic_energy": "C 57%, O 26%", "motion": "bends C₁₂H₆O₂N₄ groups"}, {"frequency_cm-1": 612, "symmetry": "A′ (⊥ b)", "relative_intensity": 3, "raman_active": true, "kinetic_energy": "C 56%, O 27%", "motion": "bends C₁₂H₆O₂N₄ groups"}, {"frequency_cm-1": 654, "symmetry": "A″ (∥ b)", "relative_intensity": 0, "raman_active": true, "kinetic_energy": "C 89%", "motion": "bends C₁₂H₆O₂N₄ groups"}, {"frequency_cm-1": 657, "symmetry": "A′ (⊥ b)", "relative_intensity": 0, "raman_active": true, "kinetic_energy": "C 90%", "motion": "bends C₁₂H₆O₂N₄ groups"}, {"frequency_cm-1": 675, "symmetry": "A″ (∥ b)", "relative_intensity": 0, "raman_active": true, "kinetic_energy": "C 71%", "motion": "bends C₁₂H₆O₂N₄ groups"}, {"frequency_cm-1": 676, "symmetry": "A′ (⊥ b)", "relative_intensity": 0, "raman_active": true, "kinetic_energy": "C 73%", "motion": "bends C₁₂H₆O₂N₄ groups"}, {"frequency_cm-1": 682, "symmetry": "A″ (∥ b)", "relative_intensity": 0, "raman_active": true, "kinetic_energy": "C 78%", "motion": "bends C₁₂H₆O₂N₄ groups"}, {"frequency_cm-1": 684, "symmetry": "A′ (⊥ b)", "relative_intensity": 1, "raman_active": true, "kinetic_energy": "C 76%", "motion": "bends C₁₂H₆O₂N₄ groups"}, {"frequency_cm-1": 737, "symmetry": "A″ (∥ b)", "relative_intensity": 0, "raman_active": true, "kinetic_energy": "N 100%", "motion": "bends C₁₂H₆O₂N₄ groups"}, {"frequency_cm-1": 737, "symmetry": "A′ (⊥ b)", "relative_intensity": 0, "raman_active": true, "kinetic_energy": "N 100%", "motion": "bends C₁₂H₆O₂N₄ groups"}, {"frequency_cm-1": 761, "symmetry": "A″ (∥ b)", "relative_intensity": 0, "raman_active": true, "kinetic_energy": "C 59%, N 20%, H 18%", "motion": "bends C₁₂H₆O₂N₄ groups"}, {"frequency_cm-1": 762, "symmetry": "A′ (⊥ b)", "relative_intensity": 0, "raman_active": true, "kinetic_energy": "C 59%, N 21%, H 16%", "motion": "bends C₁₂H₆O₂N₄ groups"}, {"frequency_cm-1": 777, "symmetry": "A″ (∥ b)", "relative_intensity": 0, "raman_active": true, "kinetic_energy": "C 72%", "motion": "bends C₁₂H₆O₂N₄ groups"}, {"frequency_cm-1": 777, "symmetry": "A′ (⊥ b)", "relative_intensity": 13, "raman_active": true, "kinetic_energy": "C 72%", "motion": "bends C₁₂H₆O₂N₄ groups"}, {"frequency_cm-1": 790, "symmetry": "A′ (⊥ b)", "relative_intensity": 0, "raman_active": true, "kinetic_energy": "C 75%, H 24%", "motion": "bends C₁₂H₆O₂N₄ groups"}, {"frequency_cm-1": 790, "symmetry": "A″ (∥ b)", "relative_intensity": 0, "raman_active": true, "kinetic_energy": "C 76%, H 21%", "motion": "bends C₁₂H₆O₂N₄ groups"}, {"frequency_cm-1": 803, "symmetry": "A′ (⊥ b)", "relative_intensity": 3, "raman_active": true, "kinetic_energy": "C 76%", "motion": "stretches C–C"}, {"frequency_cm-1": 803, "symmetry": "A″ (∥ b)", "relative_intensity": 1, "raman_active": true, "kinetic_energy": "C 76%"}, {"frequency_cm-1": 843, "symmetry": "A′ (⊥ b)", "relative_intensity": 6, "raman_active": true, "kinetic_energy": "C 61%, O 30%", "motion": "bends C₁₂H₆O₂N₄ groups"}, {"frequency_cm-1": 845, "symmetry": "A″ (∥ b)", "relative_intensity": 9, "raman_active": true, "kinetic_energy": "C 62%, O 27%", "motion": "bends C₁₂H₆O₂N₄ groups"}, {"frequency_cm-1": 848, "symmetry": "A′ (⊥ b)", "relative_intensity": 5, "raman_active": true, "kinetic_energy": "H 69%, C 30%", "motion": "bends C₁₂H₆O₂N₄ groups"}, {"frequency_cm-1": 850, "symmetry": "A″ (∥ b)", "relative_intensity": 0, "raman_active": true, "kinetic_energy": "H 61%, C 36%", "motion": "bends C₁₂H₆O₂N₄ groups"}, {"frequency_cm-1": 857, "symmetry": "A′ (⊥ b)", "relative_intensity": 3, "raman_active": true, "kinetic_energy": "H 57%, C 40%", "motion": "bends C₁₂H₆O₂N₄ groups"}, {"frequency_cm-1": 857, "symmetry": "A″ (∥ b)", "relative_intensity": 0, "raman_active": true, "kinetic_energy": "H 63%, C 34%", "motion": "bends C₁₂H₆O₂N₄ groups"}, {"frequency_cm-1": 925, "symmetry": "A′ (⊥ b)", "relative_intensity": 3, "raman_active": true, "kinetic_energy": "H 55%, C 43%", "motion": "bends C₁₂H₆O₂N₄ groups"}, {"frequency_cm-1": 927, "symmetry": "A″ (∥ b)", "relative_intensity": 0, "raman_active": true, "kinetic_energy": "H 56%, C 42%", "motion": "bends C₁₂H₆O₂N₄ groups"}, {"frequency_cm-1": 928, "symmetry": "A′ (⊥ b)", "relative_intensity": 2, "raman_active": true, "kinetic_energy": "C 71%", "motion": "bends C₁₂H₆O₂N₄ groups"}, {"frequency_cm-1": 929, "symmetry": "A″ (∥ b)", "relative_intensity": 0, "raman_active": true, "kinetic_energy": "C 71%, H 15%", "motion": "bends C₁₂H₆O₂N₄ groups"}, {"frequency_cm-1": 941, "symmetry": "A′ (⊥ b)", "relative_intensity": 8, "raman_active": true, "kinetic_energy": "H 67%, C 32%", "motion": "bends C₁₂H₆O₂N₄ groups"}, {"frequency_cm-1": 942, "symmetry": "A″ (∥ b)", "relative_intensity": 0, "raman_active": true, "kinetic_energy": "H 67%, C 32%", "motion": "bends C₁₂H₆O₂N₄ groups"}, {"frequency_cm-1": 975, "symmetry": "A′ (⊥ b)", "relative_intensity": 0, "raman_active": true, "kinetic_energy": "C 74%, H 18%"}, {"frequency_cm-1": 978, "symmetry": "A″ (∥ b)", "relative_intensity": 0, "raman_active": true, "kinetic_energy": "C 75%, H 18%"}, {"frequency_cm-1": 993, "symmetry": "A′ (⊥ b)", "relative_intensity": 0, "raman_active": true, "kinetic_energy": "H 75%, C 24%", "motion": "bends C₁₂H₆O₂N₄ groups"}, {"frequency_cm-1": 994, "symmetry": "A″ (∥ b)", "relative_intensity": 0, "raman_active": true, "kinetic_energy": "H 75%, C 25%", "motion": "bends C₁₂H₆O₂N₄ groups"}, {"frequency_cm-1": 1007, "symmetry": "A″ (∥ b)", "relative_intensity": 0, "raman_active": true, "kinetic_energy": "H 76%, C 24%", "motion": "bends C₁₂H₆O₂N₄ groups"}, {"frequency_cm-1": 1007, "symmetry": "A′ (⊥ b)", "relative_intensity": 0, "raman_active": true, "kinetic_energy": "H 75%, C 24%", "motion": "bends C₁₂H₆O₂N₄ groups"}, {"frequency_cm-1": 1038, "symmetry": "A″ (∥ b)", "relative_intensity": 1, "raman_active": true, "kinetic_energy": "N 86%", "motion": "stretches N–N"}, {"frequency_cm-1": 1042, "symmetry": "A′ (⊥ b)", "relative_intensity": 2, "raman_active": true, "kinetic_energy": "N 90%", "motion": "stretches N–N"}, {"frequency_cm-1": 1060, "symmetry": "A″ (∥ b)", "relative_intensity": 0, "raman_active": true, "kinetic_energy": "C 44%, N 37%, H 18%"}, {"frequency_cm-1": 1060, "symmetry": "A′ (⊥ b)", "relative_intensity": 2, "raman_active": true, "kinetic_energy": "C 48%, N 31%, H 20%"}, {"frequency_cm-1": 1106, "symmetry": "A″ (∥ b)", "relative_intensity": 0, "raman_active": true, "kinetic_energy": "N 88%", "motion": "stretches N–N antisymmetrically"}, {"frequency_cm-1": 1106, "symmetry": "A′ (⊥ b)", "relative_intensity": 0, "raman_active": true, "kinetic_energy": "N 89%", "motion": "stretches N–N antisymmetrically"}, {"frequency_cm-1": 1132, "symmetry": "A″ (∥ b)", "relative_intensity": 0, "raman_active": true, "kinetic_energy": "H 35%, C 31%, N 26%"}, {"frequency_cm-1": 1133, "symmetry": "A′ (⊥ b)", "relative_intensity": 2, "raman_active": true, "kinetic_energy": "H 32%, N 31%, C 30%"}, {"frequency_cm-1": 1134, "symmetry": "A′ (⊥ b)", "relative_intensity": 0, "raman_active": true, "kinetic_energy": "N 67%"}, {"frequency_cm-1": 1136, "symmetry": "A″ (∥ b)", "relative_intensity": 4, "raman_active": true, "kinetic_energy": "N 73%"}, {"frequency_cm-1": 1160, "symmetry": "A′ (⊥ b)", "relative_intensity": 2, "raman_active": true, "kinetic_energy": "H 63%, C 29%", "motion": "bends C₁₂H₆O₂N₄ groups"}, {"frequency_cm-1": 1161, "symmetry": "A″ (∥ b)", "relative_intensity": 0, "raman_active": true, "kinetic_energy": "H 63%, C 29%", "motion": "bends C₁₂H₆O₂N₄ groups"}, {"frequency_cm-1": 1173, "symmetry": "A′ (⊥ b)", "relative_intensity": 1, "raman_active": true, "kinetic_energy": "H 81%, C 17%", "motion": "bends C₁₂H₆O₂N₄ groups"}, {"frequency_cm-1": 1175, "symmetry": "A″ (∥ b)", "relative_intensity": 0, "raman_active": true, "kinetic_energy": "H 81%, C 16%", "motion": "bends C₁₂H₆O₂N₄ groups"}, {"frequency_cm-1": 1204, "symmetry": "A′ (⊥ b)", "relative_intensity": 0, "raman_active": true, "kinetic_energy": "N 48%, H 32%, C 19%"}, {"frequency_cm-1": 1204, "symmetry": "A″ (∥ b)", "relative_intensity": 0, "raman_active": true, "kinetic_energy": "N 50%, H 31%, C 19%"}, {"frequency_cm-1": 1242, "symmetry": "A″ (∥ b)", "relative_intensity": 5, "raman_active": true, "kinetic_energy": "C 68%, H 18%", "motion": "stretches C–C"}, {"frequency_cm-1": 1243, "symmetry": "A′ (⊥ b)", "relative_intensity": 4, "raman_active": true, "kinetic_energy": "C 67%, H 17%", "motion": "stretches C–C"}, {"frequency_cm-1": 1265, "symmetry": "A″ (∥ b)", "relative_intensity": 0, "raman_active": true, "kinetic_energy": "H 56%, C 33%", "motion": "bends C₁₂H₆O₂N₄ groups"}, {"frequency_cm-1": 1266, "symmetry": "A′ (⊥ b)", "relative_intensity": 0, "raman_active": true, "kinetic_energy": "H 59%, C 33%", "motion": "bends C₁₂H₆O₂N₄ groups"}, {"frequency_cm-1": 1295, "symmetry": "A″ (∥ b)", "relative_intensity": 0, "raman_active": true, "kinetic_energy": "H 55%, C 45%", "motion": "bends C₁₂H₆O₂N₄ groups"}, {"frequency_cm-1": 1296, "symmetry": "A′ (⊥ b)", "relative_intensity": 3, "raman_active": true, "kinetic_energy": "H 54%, C 45%", "motion": "bends C₁₂H₆O₂N₄ groups"}, {"frequency_cm-1": 1316, "symmetry": "A′ (⊥ b)", "relative_intensity": 0, "raman_active": true, "kinetic_energy": "N 96%", "motion": "stretches N–N"}, {"frequency_cm-1": 1317, "symmetry": "A″ (∥ b)", "relative_intensity": 0, "raman_active": true, "kinetic_energy": "N 96%", "motion": "stretches N–N"}, {"frequency_cm-1": 1347, "symmetry": "A′ (⊥ b)", "relative_intensity": 2, "raman_active": true, "kinetic_energy": "C 57%, H 33%"}, {"frequency_cm-1": 1347, "symmetry": "A″ (∥ b)", "relative_intensity": 5, "raman_active": true, "kinetic_energy": "C 57%, H 34%"}, {"frequency_cm-1": 1388, "symmetry": "A′ (⊥ b)", "relative_intensity": 5, "raman_active": true, "kinetic_energy": "C 66%, H 21%"}, {"frequency_cm-1": 1389, "symmetry": "A″ (∥ b)", "relative_intensity": 9, "raman_active": true, "kinetic_energy": "C 66%, H 20%"}, {"frequency_cm-1": 1408, "symmetry": "A′ (⊥ b)", "relative_intensity": 2, "raman_active": true, "kinetic_energy": "C 79%", "motion": "stretches C–C antisymmetrically"}, {"frequency_cm-1": 1411, "symmetry": "A″ (∥ b)", "relative_intensity": 21, "raman_active": true, "kinetic_energy": "C 80%", "motion": "stretches C–C antisymmetrically"}, {"frequency_cm-1": 1420, "symmetry": "A″ (∥ b)", "relative_intensity": 15, "raman_active": true, "kinetic_energy": "C 93%", "motion": "stretches C–C antisymmetrically"}, {"frequency_cm-1": 1420, "symmetry": "A′ (⊥ b)", "relative_intensity": 0, "raman_active": true, "kinetic_energy": "C 94%", "motion": "stretches C–C antisymmetrically"}, {"frequency_cm-1": 1437, "symmetry": "A′ (⊥ b)", "relative_intensity": 46, "raman_active": true, "kinetic_energy": "C 69%, O 22%", "motion": "stretches C–O symmetrically"}, {"frequency_cm-1": 1437, "symmetry": "A″ (∥ b)", "relative_intensity": 100, "raman_active": true, "kinetic_energy": "C 72%, O 18%"}, {"frequency_cm-1": 1445, "symmetry": "A′ (⊥ b)", "relative_intensity": 28, "raman_active": true, "kinetic_energy": "C 72%"}, {"frequency_cm-1": 1451, "symmetry": "A″ (∥ b)", "relative_intensity": 17, "raman_active": true, "kinetic_energy": "C 69%"}, {"frequency_cm-1": 1474, "symmetry": "A″ (∥ b)", "relative_intensity": 53, "raman_active": true, "kinetic_energy": "C 66%, H 25%"}, {"frequency_cm-1": 1476, "symmetry": "A′ (⊥ b)", "relative_intensity": 6, "raman_active": true, "kinetic_energy": "C 65%, H 25%"}, {"frequency_cm-1": 1521, "symmetry": "A″ (∥ b)", "relative_intensity": 11, "raman_active": true, "kinetic_energy": "C 76%"}, {"frequency_cm-1": 1521, "symmetry": "A′ (⊥ b)", "relative_intensity": 34, "raman_active": true, "kinetic_energy": "C 77%"}, {"frequency_cm-1": 1531, "symmetry": "A″ (∥ b)", "relative_intensity": 26, "raman_active": true, "kinetic_energy": "C 78%"}, {"frequency_cm-1": 1532, "symmetry": "A′ (⊥ b)", "relative_intensity": 60, "raman_active": true, "kinetic_energy": "C 77%"}, {"frequency_cm-1": 1545, "symmetry": "A″ (∥ b)", "relative_intensity": 8, "raman_active": true, "kinetic_energy": "C 83%"}, {"frequency_cm-1": 1546, "symmetry": "A′ (⊥ b)", "relative_intensity": 47, "raman_active": true, "kinetic_energy": "C 83%"}, {"frequency_cm-1": 1595, "symmetry": "A″ (∥ b)", "relative_intensity": 1, "raman_active": true, "kinetic_energy": "C 93%", "motion": "stretches C–C"}, {"frequency_cm-1": 1596, "symmetry": "A′ (⊥ b)", "relative_intensity": 8, "raman_active": true, "kinetic_energy": "C 93%", "motion": "stretches C–C"}, {"frequency_cm-1": 1630, "symmetry": "A′ (⊥ b)", "relative_intensity": 0, "raman_active": true, "kinetic_energy": "C 90%", "motion": "stretches C–C antisymmetrically"}, {"frequency_cm-1": 1630, "symmetry": "A″ (∥ b)", "relative_intensity": 13, "raman_active": true, "kinetic_energy": "C 90%", "motion": "stretches C–C antisymmetrically"}, {"frequency_cm-1": 1653, "symmetry": "A′ (⊥ b)", "relative_intensity": 0, "raman_active": true, "kinetic_energy": "C 92%", "motion": "stretches C–C antisymmetrically"}, {"frequency_cm-1": 1653, "symmetry": "A″ (∥ b)", "relative_intensity": 2, "raman_active": true, "kinetic_energy": "C 92%", "motion": "stretches C–C antisymmetrically"}, {"frequency_cm-1": 3158, "symmetry": "A″ (∥ b)", "relative_intensity": 0, "raman_active": true, "kinetic_energy": "H 92%", "motion": "stretches C–H"}, {"frequency_cm-1": 3158, "symmetry": "A′ (⊥ b)", "relative_intensity": 2, "raman_active": true, "kinetic_energy": "H 92%", "motion": "stretches C–H"}, {"frequency_cm-1": 3158, "symmetry": "A″ (∥ b)", "relative_intensity": 0, "raman_active": true, "kinetic_energy": "H 92%", "motion": "stretches C–H"}, {"frequency_cm-1": 3158, "symmetry": "A′ (⊥ b)", "relative_intensity": 0, "raman_active": true, "kinetic_energy": "H 92%", "motion": "stretches C–H"}, {"frequency_cm-1": 3171, "symmetry": "A′ (⊥ b)", "relative_intensity": 1, "raman_active": true, "kinetic_energy": "H 92%", "motion": "stretches C–H"}, {"frequency_cm-1": 3171, "symmetry": "A″ (∥ b)", "relative_intensity": 0, "raman_active": true, "kinetic_energy": "H 92%", "motion": "stretches C–H"}, {"frequency_cm-1": 3175, "symmetry": "A″ (∥ b)", "relative_intensity": 0, "raman_active": true, "kinetic_energy": "H 92%", "motion": "stretches C–H"}, {"frequency_cm-1": 3175, "symmetry": "A′ (⊥ b)", "relative_intensity": 0, "raman_active": true, "kinetic_energy": "H 92%", "motion": "stretches C–H"}, {"frequency_cm-1": 3181, "symmetry": "A′ (⊥ b)", "relative_intensity": 1, "raman_active": true, "kinetic_energy": "H 92%", "motion": "stretches C–H"}, {"frequency_cm-1": 3181, "symmetry": "A″ (∥ b)", "relative_intensity": 2, "raman_active": true, "kinetic_energy": "H 92%", "motion": "stretches C–H"}, {"frequency_cm-1": 3192, "symmetry": "A′ (⊥ b)", "relative_intensity": 0, "raman_active": true, "kinetic_energy": "H 92%", "motion": "stretches C–H"}, {"frequency_cm-1": 3192, "symmetry": "A″ (∥ b)", "relative_intensity": 0, "raman_active": true, "kinetic_energy": "H 92%", "motion": "stretches C–H"}]}, "structure": {"cell": {"a": 4.766, "b": 10.628, "c": 10.413, "beta": 100.11}, "sites": [["Zn", "2a", -0.0048, 0.1453, -0.0009], ["C", "2a", 0.0223, 0.041, 0.7297], ["C", "2a", 0.0879, 0.7317, 0.2223], ["C", "2a", 0.1439, 0.5015, 0.2208], ["C", "2a", 0.1538, 0.1503, 0.6805], ["C", "2a", 0.2046, 0.3774, 0.6764], ["C", "2a", 0.2509, 0.3965, 0.1707], ["C", "2a", 0.3404, 0.1382, 0.5892], ["C", "2a", 0.3864, 0.6348, 0.0817], ["C", "2a", 0.4247, 0.4079, 0.0743], ["C", "2a", 0.4509, 0.2434, 0.5403], ["C", "2a", 0.4966, 0.475, 0.5332], ["C", "2a", 0.5352, 0.2932, 0.0195], ["O", "2a", 0.398, 0.1908, 0.0115], ["O", "2a", 0.7757, 0.301, 0.9837], ["N", "2a", 0.8126, 0.0776, 0.3524], ["N", "2a", 0.83, 0.1407, 0.2488], ["N", "2a", 0.9311, 0.0364, 0.8442], ["N", "2a", 0.9605, 0.0691, 0.1692], ["H", "2a", 0.0107, 0.4934, 0.2949], ["H", "2a", 0.2059, 0.3041, 0.2061], ["H", "2a", 0.3986, 0.0457, 0.5583], ["H", "2a", 0.5924, 0.233, 0.4701], ["H", "2a", 0.6355, 0.4672, 0.4616], ["H", "2a", 0.9368, 0.2796, 0.788]], "relaxed_in": "r²SCAN+rVV10", "starting_structure": "a measured one from the Crystallography Open Database"}, "ground_state": {"method": "r²SCAN+rVV10", "program": "dft", "energy_above_hull_meV_per_atom": 232, "magnetic_order": "none"}, "notes_on_the_results": {"notes": ["The Born charges, as means over directions and each element's atoms, are 2.33 for Zn, 0.20 for C, −1.70 for O, −0.50 for N and 0.11 for H. A line's dipole needn't follow from the mean Born charges, since their principal values run from −1.21 to 3.56 for C, from −3.10 to −0.71 for O and from −1.11 to 0.10 for N."]}, "run_times": {"this_property": ["r²SCAN+rVV10 finite-difference Γ-point phonons with their ground state (50 atoms, 45 k-points): 38 min on 16 vCPUs (Intel Xeon).", "r²SCAN DFPT permittivity and Born charges with their ground state (50 atoms, 45 k-points, further k-points of its own for the field's response): 61 s on 16 vCPUs (Intel Xeon).", "Together these used 10 vCPU-hours."]}}